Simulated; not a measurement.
{"formula": "NaTlMgF6", "space_group": "P4_2nm", "property": "spin–orbit splittings at the band edges", "method": {"name": "r²SCAN with spin–orbit coupling", "program": "dft", "known_error": "In our tests on 11 semiconductors with no atom heavier than tellurium, r²SCAN's split-off energies were typically 5% under the measured ones (in Carrier and Wei, arXiv:cond-mat/0403409), while its gaps are usually too narrow, and its spin splittings have had only one test against measurement (Sakano et al., arXiv:1205.3005)."}, "notes": ["The bands, and so the gap, were made self-consistent with spin–orbit coupling, with no atom moved.", "The remaining notes are on the crystal's structure and ground state.", "The gap of a halide in r²SCAN is typically 25 to 35% too narrow, by our tests."], "structure": {"cell": {"a": 4.949, "c": 9.907}, "sites": [["Na", "2a", 0, 0, 0], ["Tl", "2a", 0, 0, 0.3324], ["Mg", "2a", 0, 0, 0.6672], ["F", "4c", 0.1833, 0.1833, 0.5112], ["F", "4c", 0.1914, 0.1914, 0.8161], ["F", "4c", 0.2144, 0.2144, 0.1733]], "relaxed_in": "r²SCAN", "starting_structure": "a calculated one from the Alexandria database"}, "values": {"r²SCAN_gap_without_the_coupling_eV": 4.15, "r²SCAN_gap_with_the_coupling_eV": 4.12, "valence_top_at": "R", "conduction_bottom_at": "Γ", "valence_spin_splitting_meV": 0, "valence_spin_splitting_coefficient_α_eV_Å": "under 0.05", "conduction_spin_splitting_meV": 0, "conduction_spin_splitting_coefficient_α_eV_Å": "under 0.05"}, "ground_state": {"method": "r²SCAN", "program": "dft", "energy_above_hull_meV_per_atom": 21, "magnetic_order": "none"}, "notes_on_the_results": {"notes": ["Without the coupling, neither edge is a threefold level that lies clear of the other bands, so no split-off energy is given.", "Spins at the valence edge: the band's two branches lie within 1 meV of each other. Near R they have no splitting that is linear in k, or one with a coefficient under 0.05 eV Å. The fit gives about 0.038, which is too small to be resolved here.", "Spins at the conduction edge: the band's two branches lie within 1 meV of each other. Near Γ they have no splitting that is linear in k, or one with a coefficient under 0.05 eV Å."]}, "run_times": {"this_property": ["r²SCAN+SOC single point with band energies (18 atoms, 75 k-points, with a search for the band edges over many further k-points): 19 s on 16 vCPUs (AMD EPYC)."]}}